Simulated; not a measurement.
{"formula": "CuSO4·H2O", "space_group": "P-1", "property": "altermagnetism and spin splitting", "method": {"name": "r²SCAN+U (U = 3 eV on Cu)", "program": "dft", "known_error": "Its classing of a given order agreed with a second analysis for all 137 antiferromagnets in our tests, so it is as sure as the calculated order and structure."}, "notes": ["The remaining notes are on the crystal's structure and ground state.", "In our tests on ten oxides and oxychlorides of divalent Cu, the gap in r²SCAN with a U missed measured ones by 0.4 eV on average, and was from 1.0 too narrow to 0.4 too wide.", "r²SCAN+U can choose the wrong magnetic order, or give one to a crystal that really has none."], "values": {"is_altermagnet": false, "largest_spin_moment_within_a_sphere_μB": 0.77}, "structure": {"cell": {"a": 5.031, "b": 5.168, "c": 7.593, "alpha": 108.06, "beta": 108.15, "gamma": 92.92}, "sites": [["Cu", "1a", 0, 0, 0], ["Cu", "1h", 0.5, 0.5, 0.5], ["H", "2i", 0.0313, 0.565, 0.6931], ["H", "2i", 0.1525, 0.5859, 0.2199], ["S", "2i", 0.3965, 0.0676, 0.7504], ["O", "2i", 0.1387, 0.4328, 0.2702], ["O", "2i", 0.2639, 0.1637, 0.9022], ["O", "2i", 0.2967, 0.1864, 0.5961], ["O", "2i", 0.2882, 0.8417, 0.1544], ["O", "2i", 0.3352, 0.7596, 0.671]], "relaxed_in": "r²SCAN+U (U = 3 eV on Cu)", "starting_structure": "a measured one from the Crystallography Open Database"}, "ground_state": {"method": "r²SCAN+U", "program": "dft", "energy_above_hull_meV_per_atom": 0, "magnetic_order": "antiferromagnetic"}, "notes_on_the_results": {"notes": ["In the calculated order, spins are parallel out to 3.84 Å, and opposed in all of the Cu1–Cu1 pairs at 5.03 Å and in all of the Cu2–Cu2 pairs at 5.03 Å. An element's sites are numbered as they come in the structure. The real crystal's pattern can be another.", "It isn't an altermagnet, since a translation takes one spin's atoms to the other's, which makes the two spins' bands the same at every k-point. None of the orders that were searched is one."]}}